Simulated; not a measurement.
{"formula": "Ca3Y2Sb3O14", "space_group": "C2/m", "property": "electric field gradients and quadrupole couplings", "method": {"name": "r²SCAN", "program": "dft", "known_error": "In our tests on 74 crystals, none a known magnet or with a U, 83 quadrupole couplings lay typically 10% from the measured ones, but small ones can be far off, and in four salts with nearly degenerate d orbitals Fe's Mössbauer splittings were mostly 1.6 to 3 times too large."}, "notes": ["The gradients are for atoms at rest. Vzz is the tensor's principal value of largest size. A coupling is the size of eQVzz/h, for the isotope's tabulated quadrupole moment Q (Stone, IAEA, INDC(NDS)-0833, 2021). A site's number counts its element's sites in the structure's order.", "Spin–orbit coupling is left out, which can move the gradients at and beside Sb. In our tests it moved some heavy elements' by next to nothing, and Bi's in Bi₂Se₃ by over half.", "The gradients are those of the magnetic state, whose order, uneven filling of the orbitals or slight distortion can give a site a gradient or an asymmetry that the structure's symmetry forbids. Where it makes a site's atoms differ, the largest is given. An NQR line leaves out the hyperfine field of that order, which would split it.", "The remaining notes are on the crystal's structure and ground state.", "Without a U, r²SCAN can turn an insulating oxide or halide with moments into a metal.", "r²SCAN can give a metal moments that are too large, or that the real one lacks, and can choose the wrong order."], "caution": "Some of these results are doubtful; see the notes after them.", "values": {"sites": {"Ca1": {"Vzz_1e21_V_per_m2": -3.53, "asymmetry": 0.91, "isotope": "43Ca", "quadrupole_coupling_size_MHz": 3.49, "highest_NQR_line_MHz": 0.681}, "Ca2": {"Vzz_1e21_V_per_m2": 4.81, "asymmetry": 0.25, "isotope": "43Ca", "quadrupole_coupling_size_MHz": 4.75, "highest_NQR_line_MHz": 1.01}, "Ca3": {"Vzz_1e21_V_per_m2": -3.87, "asymmetry": 0.09, "isotope": "43Ca", "quadrupole_coupling_size_MHz": 3.82, "highest_NQR_line_MHz": 0.818}, "Y": {"Vzz_1e21_V_per_m2": 12.7, "asymmetry": 0.75}, "Sb1": {"Vzz_1e21_V_per_m2": -10.3, "asymmetry": 0.28, "Vzz_axis": "towards a neighbouring O", "isotope": "121Sb", "quadrupole_coupling_size_MHz": 135, "highest_NQR_line_MHz": 39.9}, "Sb2": {"Vzz_1e21_V_per_m2": -11.8, "asymmetry": 0.26, "Vzz_axis": "towards a neighbouring O", "isotope": "121Sb", "quadrupole_coupling_size_MHz": 155, "highest_NQR_line_MHz": 45.8}, "O1": {"Vzz_1e21_V_per_m2": 5.56, "asymmetry": 0.03, "isotope": "17O", "quadrupole_coupling_size_MHz": 3.44, "highest_NQR_line_MHz": 1.03}, "O2": {"Vzz_1e21_V_per_m2": 8.57, "asymmetry": 0.57, "isotope": "17O", "quadrupole_coupling_size_MHz": 5.3, "highest_NQR_line_MHz": 1.51}, "O3": {"Vzz_1e21_V_per_m2": 7.85, "asymmetry": 0.06, "isotope": "17O", "quadrupole_coupling_size_MHz": 4.86, "highest_NQR_line_MHz": 1.46}, "O4": {"Vzz_1e21_V_per_m2": 9.0, "asymmetry": 0.72, "isotope": "17O", "quadrupole_coupling_size_MHz": 5.57, "highest_NQR_line_MHz": 1.54}, "O5": {"Vzz_1e21_V_per_m2": 7.69, "asymmetry": 0.31, "isotope": "17O", "quadrupole_coupling_size_MHz": 4.76, "highest_NQR_line_MHz": 1.4}}}, "structure": {"cell": {"a": 12.803, "b": 7.421, "c": 7.33, "beta": 124.38}, "sites": [["Ca", "2a", 0, 0, 0], ["Ca", "2b", 0, 0.5, 0], ["Ca", "2c", 0, 0, 0.5], ["Y", "4f", 0.25, 0.25, 0.5], ["Sb", "2d", 0, 0.5, 0.5], ["Sb", "4e", 0.25, 0.25, 0], ["O", "4i", 0.1282, 0, 0.3892], ["O", "4i", 0.187, 0, 0.9117], ["O", "4i", 0.3956, 0, 0.6179], ["O", "8j", 0.1088, 0.2977, 0.6884], ["O", "8j", 0.1435, 0.2654, 0.1121]], "relaxed_in": "r²SCAN", "starting_structure": "a guess, made by putting other elements into another crystal's structure, and relaxing or resizing it with learned potentials"}, "ground_state": {"method": "r²SCAN", "program": "dft", "energy_above_hull_meV_per_atom": 54, "magnetic_order": "ferromagnetic"}, "notes_on_the_results": {"notes": ["By Löwdin's projections, Sb1's p orbital along the axis of Vzz holds 0.60 electrons, and the two across it 0.59 each on average; Sb2's p orbital along the axis of Vzz holds 0.60 electrons, and the two across it 0.58 each on average. These counts move charge from anions to cations, so they compare only between sites with like neighbours, and to about 0.03 electron. In our tests an imbalance of under 0.2 electron followed the gradient poorly.", "At Ca1, Ca2, Ca3, Y, O1, O2, O3, O4 and O5, a coarser mesh of k-points may change the gradient by up to a quarter, or by 0.04 × 10²¹ V/m² where it is small.", "Where the asymmetry is near 1, Vzz's sign and axis say little.", "The remaining notes are on the crystal's structure and ground state.", "The ground state's Fermi level lies about 0.2 eV below a gap of about 3.3 eV, with 1 hole between them for every 22 atoms. A functional without exact exchange, or a high symmetry, can spread out a carrier that the real crystal traps."]}, "run_times": {"this_property": ["r²SCAN single point with electric field gradients, 2 runs (22 atoms, spin-polarised): 61 s (300 k-points) and 2.5 min (700 k-points) on 16 vCPUs (AMD EPYC).", "r²SCAN single point (22 atoms, 384 k-points, spin-polarised): 76 s on 16 vCPUs (AMD EPYC).", "Together these used 76 vCPU-minutes."]}}